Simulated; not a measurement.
{"formula": "GaMo4S8", "space_group": "F-43m", "property": "relaxed structure and ground state", "method": {"name": "vdW-DF-cx", "program": "VASP 6.6.1", "in_general": "The crystal is relaxed with density functional theory in VASP, a plane-wave PAW code, using vdW-DF-cx, a nonlocal van der Waals functional, with spin. DFT starts from a learned potential's guess (PET-MAD or PET-OMat) where that lies near the starting structure, and from the starting structure too where the guess goes far. A few collinear magnetic orders are tried wherever a moment survives, and the relaxation keeps the starting symmetry unless such an order lowers it. All this is at 0 K, for perfectly ordered crystals, without zero-point energy, spin–orbit coupling or a Hubbard U. VASP gives the energies, forces and stresses, and our own optimiser moves the atoms and the cell, with the stress corrected for the finite cutoff.", "caveats": ["The ground state's runs didn't search the filling of the open d or f shell, so a state of lower energy, perhaps with a gap, may have been missed."]}, "caution": "Some of these results are doubtful; see the notes after them.", "values": {"volume_Å3_per_atom": 17.53, "density_g_per_cm3": 5.17, "formation_energy_eV_per_atom": -0.868, "band_gap_eV": 0.0, "magnetic_order": "ferromagnetic", "net_spin_moment_μB_per_formula_unit": 0.99, "largest_atomic_spin_moment_μB": 0.15}, "structure": {"cell": {"a": 9.696}, "sites": [["Ga", "4a", 0, 0, 0], ["Mo", "16e", 0.3975, 0.3975, 0.3975], ["S", "16e", 0.1361, 0.1361, 0.1361], ["S", "16e", 0.635, 0.635, 0.635]], "relaxed_in": "vdW-DF-cx", "starting_structure": "a measured one from the Crystallography Open Database", "before_relaxation": {"space_group": "F-43m", "cell": {"a": 9.74}, "sites": [["Ga", "4a", 0, 0, 0], ["Mo", "16e", 0.3974, 0.3974, 0.3974], ["S", "16e", 0.135, 0.135, 0.135], ["S", "16e", 0.6343, 0.6343, 0.6343]]}}, "measured": ["Measured at an unlisted temperature: a = 9.740 Å (Journal of Solid State Chemistry, 1984; COD 1008242). The relaxed volume is 1.4% smaller. In the measured cell, the relaxed fractional coordinates put every atom within 0.02 Å of its measured place."], "notes_on_the_results": {"notes": ["Relaxed GaMo₄S₈: space group F-43m, 13 atoms in the primitive cell, 17.53 Å³ per atom, 5.17 g/cm³", "Neighbours: Ga has 4 S at 2.29 Å [GaS₄ tetrahedron]. Mo has 6 S (3 at 2.35 and 3 at 2.58 Å) and 3 Mo at 2.81 Å [MoS₆ octahedron, angles 75 to 104°]. S1 has 1 Ga at 2.29 Å and 3 Mo at 2.58 Å. S2 has 3 Mo at 2.35 Å.", "Formation energy: −0.868 eV per atom, from α-Ga (space group Cmce), bcc Mo (space group Im-3m) and orthorhombic S₈ (space group Fddd).", "Magnetism: ferromagnetic, with a net moment of 0.99 μB per formula unit (μ₀M = 0.051 T). The moments within atomic spheres, whose radii are about 0.4 of each atom's shortest bond and so grow with it, are Mo 0.15 μB. DFT often gives a metal weak moments that the real one lacks, so these may not be real.", "This is the lowest state found from 12 collinear starts. On the structure relaxed from parallel spins, rougher runs with fewer k-points give the states these energies in meV per Mo: parallel, 0; no moments, +5.1. With the full k-points, and relaxed only where that promised a gain, the best other state lies 5.0 meV per Mo higher.", "The Mo ions lie on a symmetry axis with their d level partly filled. Uniform strains that split it led to no clearly lower state, but no run started from a Jahn–Teller distortion that alternates from ion to ion. So vdW-DF-cx could have missed a gap that needs such a distortion, or an order of the orbitals or charges.", "Band gap (vdW-DF-cx): none, so it is a metal. Its Fermi level lies less than 0.1 eV below a gap of about 1.1 eV, with 1 hole between them for every 13 atoms. The density of states at the Fermi level, averaged over about 0.1 eV, is 0.79 per eV per atom. Its spin polarisation is 65%, in favour of the minority spin. It is a half-metal: the majority spin has a gap of 1.26 eV, with the Fermi level 0.07 eV above the gap's lower edge. But the average reaches an edge of that gap, so the polarisation isn't a half-metal's 100% in the other spin, and the crystal may only be near one."]}, "run_times": {"this_calculation": ["VASP, vdW-DF-cx single point, 17 runs (13 atoms): from 42 s (3×3×3 k-mesh, spin-polarised, light settings) to 3.6 min (4×4×4 k-mesh, spin-polarised, light settings) on 16 vCPUs, summing to 29 min.", "VASP, vdW-DF-cx single point, 3 runs (26 atoms, 64 k-points, spin-polarised, light settings): 2.9 to 6.0 min each on 32 vCPUs, summing to 13 min.", "The learned potential PET-OMat, finite-difference Hessian to precondition DFT's relaxation, 6 runs (13 atoms): 9 to 12 s each on 4 vCPUs (AMD EPYC), summing to 63 s.", "VASP, vdW-DF-cx relaxation, 6 runs (13 atoms, spin-polarised): from 5.4 min (5×5×5 k-mesh, 4 steps) to 14 min (5×5×5 k-mesh, 6 steps) on 16 vCPUs (AMD EPYC), summing to 56 min.", "VASP, vdW-DF-cx single point with band energies (13 atoms, 6×6×6 k-mesh, bands at 32 k-points, spin-polarised): 2.8 min on 16 vCPUs (Intel Xeon).", "Together these used 31 vCPU-hours."]}}